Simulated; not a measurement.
{"formula": "LaCuAuSi2", "space_group": "I-4m2", "property": "electric field gradients and quadrupole couplings", "method": {"name": "r²SCAN", "program": "dft", "known_error": "These runs use's own PAW data, which differ from the ground state's."}, "notes": ["The gradients are for atoms at rest. Vzz is the tensor's principal value of largest size. A coupling is the size of eQVzz/h, for the isotope's tabulated quadrupole moment Q (Stone, IAEA, INDC(NDS)-0833, 2021).", "Spin–orbit coupling is left out, which can move the gradients at and beside Au. In our tests it moved some heavy elements' by next to nothing, and Bi's in Bi₂Se₃ by over half."], "caution": "Some of these results are doubtful; see the notes after them.", "values": {"sites": {"La": {"Vzz_1e21_V_per_m2": 1.17, "asymmetry": 0.0, "isotope": "139La", "quadrupole_coupling_size_MHz": 5.82, "highest_NQR_line_MHz": 1.25}, "Cu": {"Vzz_1e21_V_per_m2": -1.47, "asymmetry": 0.0, "isotope": "63Cu", "quadrupole_coupling_size_MHz": 7.84, "highest_NQR_line_MHz": 3.92}, "Au": {"Vzz_1e21_V_per_m2": -11.6, "asymmetry": 0.0, "Vzz_axis": "along c", "isotope": "197Au", "quadrupole_coupling_size_MHz": 153, "highest_NQR_line_MHz": 76.7}, "Si": {"Vzz_1e21_V_per_m2": 1.56, "asymmetry": 0.82}}}, "structure": {"cell": {"a": 4.24, "c": 10.195}, "sites": [["La", "2a", 0, 0, 0], ["Cu", "2c", 0, 0.5, 0.25], ["Au", "2d", 0, 0.5, 0.75], ["Si", "4e", 0, 0, 0.3825]], "relaxed_in": "r²SCAN", "starting_structure": "a calculated one from the Open Quantum Materials Database"}, "ground_state": {"method": "r²SCAN", "program": "dft", "energy_above_hull_meV_per_atom": 0, "magnetic_order": "none"}, "notes_on_the_results": {"notes": ["By Löwdin's projections in the DFT code, Au's d orbitals hold 9.54 electrons, and dxy + dx²−y² − (dxz + dyz)/2 − dz² is +0.03, with z along the axis of Vzz. These counts move charge from anions to cations, so they compare only between sites with like neighbours, and to about 0.03 electron. A positive imbalance makes Vzz more positive, but uneven p orbitals, which aren't counted, often outweigh it.", "The gradient at Au is less sure than the known error says. Those of linear gold(I) were 11 to 38% too small, and those of square-planar gold(III) up to 1.9 mm/s off, most of all where the measured one is near zero.", "At La, Cu and Si, a coarser mesh of k-points may change the gradient by up to a quarter, or by 0.04 × 10²¹ V/m² where it is small.", "Where the asymmetry is near 1, Vzz's sign and axis say little."]}, "run_times": {"this_property": ["r²SCAN single point with electric field gradients (5 atoms, 4,608 k-points): 23 s on 4 vCPUs (Intel Xeon).", "r²SCAN single point with electric field gradients on a coarser k-mesh as a check (5 atoms, 2,025 k-points): 43 s on 4 vCPUs (Intel Xeon).", "r²SCAN single point (5 atoms, 972 k-points): 21 s on 4 vCPUs (AMD EPYC).", "Together these used 5.8 vCPU-minutes."]}}